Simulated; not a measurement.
{"formula": "TiRh5In4", "space_group": "P4/mmm", "property": "Bader charges", "method": {"name": "r²SCAN, with Bader's analysis of the density", "program": "our DFT code", "known_error": "In our tests on over 100 crystals, our DFT code's and VASP's mean charges of an element differed by 0.01 e in the median, and by about 0.3 e at most, in perchlorates, where our DFT code's match a calculation with all the electrons."}, "notes": ["Sites are numbered by element in the order of the structure's list, and are given only where an element's atoms differ by 0.05 e or more.", "A Bader charge is not an oxidation state: in a salt it's usually smaller, and in an alloy it also counts how the atoms share the space.", "Our own script averages the atoms' charges, and gives any maximum of the density on a bond between two like atoms of a non-metal or metalloid to those atoms.", "Electrons between the atoms, as in an electride, count as an atom's unless the density has a maximum there."], "values": {"mean_charges_e": {"Ti": 1.54, "Rh": -0.83, "In": 0.65}, "charges_of_unlike_sites_e": {"Rh1": -0.69, "Rh2": -1.03, "Rh3": -0.7, "In1": 0.61, "In2": 0.69}, "mean_basin_volumes_Å3": {"Ti": 9.1, "Rh": 18.3, "In": 15.2}}, "structure": {"cell": {"a": 3.12, "c": 16.578}, "sites": [["Ti", "1a", 0, 0, 0], ["Rh", "1d", 0.5, 0.5, 0.5], ["Rh", "2h", 0.5, 0.5, 0.0873], ["Rh", "2h", 0.5, 0.5, 0.2957], ["In", "2g", 0, 0, 0.195], ["In", "2g", 0, 0, 0.3983]], "relaxed_in": "r²SCAN", "starting_structure": "a calculated one from the Alexandria database"}, "ground_state": {"method": "r²SCAN", "program": "our DFT code", "energy_above_hull_meV_per_atom": 12, "magnetic_order": "none"}, "run_times": {"this_property": ["Our DFT code, r²SCAN single point with Bader charges (10 atoms, 512 k-points): 30 s on 4 vCPUs (AMD EPYC)."]}}